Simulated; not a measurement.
{"formula": "Rb2NbPdS4", "space_group": "Fddd", "property": "magnetic ground state among collinear orders", "method": {"name": "r²SCAN+rVV10", "program": "dft", "known_error": "On insulators without a U in our tests, it told rightly whether a magnet has a net moment or is an antiferromagnet in 124 of 135, missed measured ordered moments by 0.4 μB on average, and gave an order to 9 of 22 that really have none. Its competing phases and elements may have used any of our builds. Put on one zero, their energies agreed within 0.13 meV per atom in nine of ten, but about one magnetic run in fifty ended in another state."}, "notes": ["The moments are spins alone, and a site's is that within a sphere whose radius is about 0.4 of its atom's shortest bond."], "caution": "Some of these results are doubtful; see the notes after them.", "structure": {"origin_choice": 2, "cell": {"a": 5.738, "b": 13.616, "c": 22.353}, "sites": [["Rb", "16g", 0.125, 0.125, 0.3014], ["Pd", "8a", 0.125, 0.125, 0.125], ["Nb", "8b", 0.125, 0.125, 0.625], ["S", "32h", 0.1112, 0.2718, 0.82]], "relaxed_in": "r²SCAN+rVV10", "starting_structure": "a calculated one from the Alexandria database"}, "values": {"magnetic_order": "antiferromagnetic", "kind_of_order_is_decided_in_this_method": true, "net_moment_μB_per_formula_unit": 0.0, "site_moments_μB": {"Pd": [0.32, -0.32], "S": [0.06, -0.06]}, "list_of_orders": [{"order": "the ground state's order (spins opposed in none of the Pd–Pd pairs at 5.74 Å, all at 6.70 Å and none at 7.39 Å)", "energy_meV_per_magnetic_atom": -31}, {"order": "spins opposed in all of the Pd–Pd pairs at 5.74 Å, 1/4 at 6.70 Å and half at 7.39 Å", "energy_meV_per_magnetic_atom": -20}, {"order": "spins opposed in none of the Pd–Pd pairs at 5.74 Å, half at 6.70 Å and all at 7.39 Å", "energy_meV_per_magnetic_atom": -10.1}, {"order": "spins opposed in none of the Pd–Pd pairs at 5.74 Å, half at 6.70 Å and none at 7.39 Å", "energy_meV_per_magnetic_atom": -9.9}, {"order": "parallel spins (0.2 μB on Pd)", "energy_meV_per_magnetic_atom": 0}]}, "ground_state": {"method": "r²SCAN+rVV10", "program": "dft", "energy_above_hull_meV_per_atom": 85}, "notes_on_the_results": {"notes": ["By their coarse meshes of k-points, the list's energies can be several meV off.", "Spins are parallel out to 5.74 Å, and opposed in all of the Pd–Pd pairs at 6.70 Å and in none at 7.39 Å. The spins form alternating (001) layers, 5.6 Å apart.", "This is the lowest state found from seven collinear starts. The list's distances and energies, per Pd, are from rougher runs with fewer k-points, on the structure relaxed from parallel spins. With the full k-points, and relaxed only where that promised a gain, this state lies 31 meV per Pd below parallel spins. Relaxing this order promised next to no gain, so its structure is the one to which the parallel start relaxed. The list leaves out further states, from −3.0 up.", "Calculated moments can open a gap as narrow as this crystal's in one that is really a metal, as r²SCAN's do in TaSe₂, though a real gap may also be wider."]}}